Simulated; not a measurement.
{"material": "amorphous Zn₅₇Mg₂₈W₈Ga₇ oxide", "family": "amorphous oxide semiconductors", "design": {"base": "Zn", "second": "W", "second_percent": 8, "third": "Ga", "third_percent": 7, "fourth": "Mg", "fourth_percent": 28}, "nominal_atomic_percent": {"Ga": 3.19, "Mg": 12.76, "O": 54.44, "W": 3.64, "Zn": 25.97}, "method": "One cell of this glass, which learned potentials quenched from the melt and DFT then relaxed. One cell's values scatter about the glass's. Springs kept the hot anions from pairing. So fast a quench leaves more disorder than a real glass has, and the composition may really crystallise or unmix. VASP then calculated the cells in r²SCAN+rVV10 at one k-point, without spin. A cell counts as relaxed if no force is over 0.15 eV/Å. A learned potential proposes how the ions follow a strain or a field, and directions in which it slides are pinned. That can leave one cell's modulus a fifth too high. The moduli are Voigt's averages, an upper bound. Neighbours are counted within 1.32 times the cation's usual distance to its three nearest anions, and their means are over the cations. The mean bond length averages each kind of bond's median. The formation energy is from the elements' crystals and molecules, whose runs had their own cutoff and k-meshes, with no correction. The electrons' responses are plain r²SCAN's. The spectrum is of independent electrons on a finer mesh, with the empty bands raised by HSE06's shift. Tauc's line is fitted where α is 30,000 to 200,000 per cm, and no gap is given where it ends well below the cells' lowest transitions. The index is at 633 nm, from ε∞ in a finite field, with that spectrum's dispersion.", "check_against_measurements": {"summary": "Against measurements on dense films and bulk glasses of oxides and oxynitrides, this method's mean error, and its root-mean-square error in a change, were: density 1% low and 5% (45 cases); Young's modulus 18% low and 21% (29 cases); index 1% high and 3% (34 cases); dielectric constant κ 3% low and 37% (76 cases); Tauc gap 13% low and 23% (31 cases, and 1 with no value). Over amorphous materials of all sorts, they were 1% high and 2% for 50 bond lengths, and 1% high and 13% for 53 coordination numbers. No formation energy or thermal conductivity was compared.", "properties": {"density": {"bar": "met", "least_change_taken_as_resolved": "12%"}, "Young's modulus": {"bar": "missed, with an error in a change of 21% (23% among films), against a bar of 11% and 64% for predicting no change", "least_change_taken_as_resolved": "26%"}, "refractive index": {"bar": "missed, with an error in a change of 4.1% among films, against a bar of 3.5% and 19% for predicting no change", "least_change_taken_as_resolved": "7%"}, "dielectric constant κ": {"bar": "missed, with an error in a change of 37% (45% among films), against a bar of 15% and 90% for predicting no change", "least_change_taken_as_resolved": "57%"}, "mean bond length": {"bar": "missed, with an error in a change of 2.7% among films, against a bar of 2% and 22% for predicting no change", "least_change_taken_as_resolved": "4%"}, "mean coordination number": {"bar": "missed, with an error in a change of 13% (15% among films), against a bar of 10% and 69% for predicting no change", "least_change_taken_as_resolved": "17%"}}}, "atoms_in_the_cell": {"Ga": 4, "Mg": 13, "O": 54, "W": 3, "Zn": 26}, "density_g_per_cm3": 5.218, "youngs_modulus_gpa": 109.702, "mean_coordination": 4.413, "mean_bond_length_angstrom": 1.979, "formation_energy_ev_per_atom": -2.045, "static_dielectric_constant": 15.049, "refractive_index": 1.963, "bulk_modulus_gpa": 112.869, "shear_modulus_gpa": 40.995, "electronic_dielectric_constant": 3.685, "hse06_gap_between_levels_at_gamma_ev": 3.295, "failures": [], "structure_from_the_learned_potential": {"cubic_cell_side_angstrom": 10.592, "positions_angstrom": {"Ga": [[4.13, 0.864, 8.366], [0.562, 5.059, 6.837], [4.833, 0.556, 2.096], [8.932, 6.313, 1.194]], "Mg": [[1.367, 2.97, 8.726], [9.056, 3.337, 6.113], [7.07, 2.566, 9.771], [8.359, 7.982, 8.872], [9.272, 6.026, 4.522], [1.939, 10.106, 2.78], [6.875, 2.34, 3.939], [6.077, 2.451, 6.958], [6.264, 8.265, 1.25], [0.932, 4.306, 3.568], [8.774, 4.742, 9.025], [10.172, 1.455, 3.157], [1.337, 7.815, 5.371]], "O": [[1.975, 9.517, 0.703], [2.286, 8.372, 3.627], [2.096, 7.224, 9.139], [10.027, 9.03, 9.235], [3.2, 1.948, 9.549], [7.519, 9.396, 7.434], [3.78, 9.654, 8.566], [7.551, 1.989, 5.757], [4.716, 9.31, 5.449], [1.729, 1.752, 7.164], [5.85, 1.445, 0.88], [5.915, 1.292, 8.598], [7.917, 7.388, 3.605], [8.153, 0.822, 9.956], [7.716, 6.277, 8.134], [9.981, 7.833, 1.66], [4.246, 1.637, 6.645], [5.198, 4.237, 6.211], [10.475, 10.132, 2.852], [10.521, 4.612, 5.168], [1.137, 4.191, 10.228], [10.115, 3.86, 7.815], [5.082, 1.529, 3.732], [0.529, 1.492, 9.933], [2.787, 3.926, 4.511], [9.536, 5.253, 2.609], [8.564, 3.62, 0.122], [6.734, 4.161, 3.13], [0.619, 2.84, 2.221], [8.445, 9.89, 4.665], [4.699, 6.44, 3.476], [10.423, 1.77, 5.066], [8.342, 1.852, 2.68], [0.231, 6.842, 6.84], [9.973, 0.343, 7.138], [3.026, 6.969, 6.155], [2.137, 0.492, 4.661], [5.842, 4.141, 10.217], [6.176, 6.8, 5.792], [3.93, 3.938, 1.636], [10.321, 7.719, 4.231], [5.038, 9.383, 2.325], [7.887, 9.47, 1.953], [7.237, 3.78, 7.912], [7.083, 6.375, 1.091], [9.567, 6.305, 10.037], [7.891, 4.989, 5.616], [3.032, 1.1, 2.005], [2.229, 4.45, 7.499], [4.453, 7.214, 0.499], [1.848, 5.635, 2.291], [6.758, 8.468, 9.943], [1.479, 9.436, 6.581], [5.151, 6.034, 8.154]], "W": [[6.567, 5.375, 6.976], [0.898, 0.667, 6.077], [9.009, 8.896, 3.313]], "Zn": [[8.166, 0.274, 6.344], [0.725, 8.239, 8.052], [3.783, 5.614, 4.962], [4.132, 0.506, 5.085], [3.244, 6.075, 7.936], [1.006, 7.266, 2.672], [3.707, 6.05, 1.824], [0.855, 6.014, 9.919], [2.04, 3.917, 1.248], [4.229, 8.336, 3.749], [3.291, 8.476, 10.198], [6.338, 8.629, 6.234], [4.508, 2.844, 0.047], [3.278, 3.301, 6.304], [8.486, 3.717, 2.143], [3.614, 2.776, 3.201], [2.126, 0.843, 0.235], [6.094, 4.601, 1.412], [5.89, 6.474, 9.9], [6.733, 10.201, 9.158], [9.789, 0.39, 9.104], [10.303, 2.893, 0.391], [3.492, 8.742, 6.89], [7.724, 0.711, 1.234], [0.204, 8.945, 0.356], [6.556, 5.955, 3.915]]}}, "structure_relaxed_by_dft": {"cubic_cell_side_angstrom": 10.569, "positions_angstrom": {"Ga": [[4.117, 0.858, 8.339], [0.565, 5.058, 6.834], [4.838, 0.56, 2.075], [8.906, 6.29, 1.203]], "Mg": [[1.356, 2.966, 8.705], [9.074, 3.317, 6.082], [7.042, 2.559, 9.761], [8.353, 7.955, 8.86], [9.247, 6.02, 4.522], [1.943, 10.087, 2.775], [6.862, 2.322, 3.938], [6.064, 2.449, 6.943], [6.244, 8.237, 1.238], [0.913, 4.306, 3.544], [8.746, 4.728, 9.002], [10.158, 1.451, 3.152], [1.332, 7.797, 5.37]], "O": [[1.967, 9.501, 0.724], [2.284, 8.36, 3.634], [2.095, 7.217, 9.131], [10.007, 9.014, 9.223], [3.186, 1.954, 9.517], [7.525, 9.368, 7.422], [3.764, 9.626, 8.556], [7.544, 1.995, 5.749], [4.724, 9.286, 5.44], [1.744, 1.755, 7.157], [5.85, 1.468, 0.856], [5.907, 1.29, 8.579], [7.906, 7.355, 3.601], [8.138, 0.828, 9.93], [7.711, 6.27, 8.104], [9.949, 7.813, 1.665], [4.253, 1.628, 6.617], [5.179, 4.224, 6.186], [10.452, 10.105, 2.849], [10.507, 4.615, 5.155], [1.127, 4.19, 10.202], [10.089, 3.84, 7.804], [5.08, 1.524, 3.717], [0.528, 1.494, 9.91], [2.764, 3.913, 4.496], [9.523, 5.224, 2.619], [8.531, 3.619, 0.125], [6.718, 4.134, 3.138], [0.627, 2.822, 2.207], [8.389, 9.872, 4.655], [4.689, 6.413, 3.467], [10.403, 1.785, 5.051], [8.328, 1.836, 2.685], [0.217, 6.845, 6.838], [9.956, 0.357, 7.111], [3.012, 6.945, 6.136], [2.132, 0.503, 4.629], [5.826, 4.163, 10.194], [6.173, 6.781, 5.757], [3.931, 3.935, 1.633], [10.298, 7.717, 4.234], [5.021, 9.357, 2.31], [7.858, 9.437, 1.943], [7.204, 3.771, 7.911], [7.052, 6.352, 1.117], [9.531, 6.29, 10.014], [7.886, 4.967, 5.614], [3.03, 1.104, 1.998], [2.232, 4.433, 7.495], [4.449, 7.191, 0.497], [1.827, 5.625, 2.272], [6.746, 8.433, 9.919], [1.485, 9.429, 6.557], [5.14, 6.04, 8.122]], "W": [[6.558, 5.362, 6.958], [0.907, 0.673, 6.061], [8.983, 8.876, 3.309]], "Zn": [[8.147, 0.279, 6.335], [0.736, 8.25, 8.041], [3.804, 5.575, 4.971], [4.125, 0.497, 5.061], [3.236, 6.064, 7.933], [1.007, 7.272, 2.664], [3.677, 6.059, 1.823], [0.848, 6.022, 9.92], [2.041, 3.907, 1.234], [4.228, 8.305, 3.751], [3.29, 8.466, 10.193], [6.368, 8.609, 6.189], [4.482, 2.865, 0.02], [3.253, 3.273, 6.285], [8.451, 3.702, 2.144], [3.594, 2.764, 3.194], [2.117, 0.847, 0.236], [6.036, 4.581, 1.438], [5.877, 6.412, 9.889], [6.721, 10.169, 9.137], [9.772, 0.395, 9.07], [10.268, 2.893, 0.388], [3.501, 8.708, 6.876], [7.726, 0.703, 1.226], [0.184, 8.954, 0.377], [6.55, 5.946, 3.884]]}}, "run_times": ["melt and quench on the learned potential PET-MAD-S 1.6 (with VASP's single points, to correct its pressure), 6 runs (99 to 102 atoms): 1,449 to 3,388 s each on 16 vCPUs (AMD EPYC, Intel Xeon).", "r²SCAN+rVV10 relaxation in VASP, 6 runs (99 to 102 atoms): 469 to 1,205 s each on 16 vCPUs (AMD EPYC, Intel Xeon).", "r²SCAN response to a field in VASP, 4 runs (99 to 102 atoms): 1,903 to 2,689 s each on 16 vCPUs (AMD EPYC).", "r²SCAN+rVV10 force constants in VASP, 4 runs (99 to 102 atoms): 971 to 1,442 s each on 16 vCPUs (AMD EPYC).", "r²SCAN+rVV10 elastic constants in VASP, 6 runs (99 to 102 atoms): 1,736 to 2,709 s each on 16 vCPUs (AMD EPYC, Intel Xeon).", "HSE06 levels in VASP, 4 runs (99 to 102 atoms): 224 to 425 s each on 16 vCPUs (AMD EPYC).", "r²SCAN optical spectrum in VASP, 4 runs (99 to 102 atoms): 1,282 to 1,826 s each on 16 vCPUs (AMD EPYC, Intel Xeon)."]}